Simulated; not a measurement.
{"material": "monolayer InSe on Co(10-10)", "family": "contacts to monolayer semiconductors", "design": {"channel": "InSe", "contact": "Co", "face": "(10-10)"}, "method": "r²SCAN+rVV10 with PAW at 420 eV and 0.1 eV of Gaussian smearing relaxes one sheet on a slab at least 6.5 Å thick, from a structure that the learned potential PET-MAD has chosen and relaxed. A metal's values are the mean of two thicknesses. The free sheet's band edges are HSE06's, with spin–orbit shifts from r²SCAN in VASP.", "check_against_measurements": {"summary": "Against published spectra of 18 monolayers on clean conductors (such as those of Bruix et al.), hole barriers were 0.20 eV off (root mean square, and 0.64 at worst), and the change from one channel to another 0.13 eV off, while three monolayer transistors' electron barriers (Xing et al. and Liu et al.) were 0.16 to 0.63 eV under the calculated ones. The change from one contact to another is much less sure: in those spectra it was 0.23 eV off, no better than predicting no change (0.20), and in devices, mostly of thicker flakes that were calculated as one sheet, it was 0.34 eV off against 0.42, a gain that rests on one laboratory's series, with only 5 of 14 large calculated changes measured at half their size or more. One more measured contact gave no result, as its relaxation didn't settle. A later comparison, with one spectrum each of MoSSe, WSSe, PtTe₂, phosphorene, arsenene and PbI₂ (such as that of Sakano et al.), was worse: their hole barriers were 0.38 eV off (0.73 for phosphorene), and a change of channel 0.41 eV, against 0.73 for predicting none. Beyond those, only the dichalcogenides of Mo and W, PtSe₂, InSe and GaSe were compared. The other properties, the metallic compounds and most of the other contacts weren't.", "properties": {"electron barrier": {"bar": "missed, with an error of 0.23 eV in a change of contact in spectra, against 0.20 for predicting no change, though it met the bar in devices and, over all the spectra, for a change of channel", "least_change_taken_as_resolved": "0.45 eV"}, "hole barrier": {"bar": "missed, with an error of 0.23 eV in a change of contact in spectra, against 0.20 for predicting no change, though it met the bar in devices and, over all the spectra, for a change of channel", "least_change_taken_as_resolved": "0.45 eV"}}, "failed": {"a barrier's change between two contacts, against spectra": "an error in a change of 0.23 eV, against a bar of 0.40 and 0.20 for predicting no change, though it beat that against devices"}}, "no_result": "The atoms were still rearranging after 20 steps of relaxation.", "run_times": ["starting structure from the learned potential PET-MAD, 2 runs (140 to 166 atoms): 144 to 245 s each on 16 vCPUs (AMD EPYC, Intel Xeon).", "r²SCAN+rVV10 relaxation in our DFT code, 6 runs (140 to 166 atoms): 5,405 to 6,177 s each on 60 vCPUs (AMD EPYC)."]}